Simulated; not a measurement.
{"formula": "Sr2CaAsCl3", "space_group": "P4/mmm", "property": "electric field gradients and quadrupole couplings", "method": {"name": "r²SCAN+rVV10", "program": "dft", "known_error": "In our tests on 74 crystals, 83 quadrupole couplings of various elements lay typically 10% from the measured ones, and within 25% four times in five, though small ones can be far off."}, "notes": ["The gradients are for atoms at rest. Vzz is the tensor's principal value of largest size. A coupling is the size of eQVzz/h, for the isotope's tabulated quadrupole moment Q (Stone, IAEA, INDC(NDS)-0833, 2021). A site's number counts its element's sites in the structure's order.", "The remaining notes are on the crystal's structure and ground state.", "The gap in r²SCAN+rVV10 is typically 20 to 30% too narrow, by our tests."], "caution": "Some of these results are doubtful; see the notes after them.", "values": {"sites": {"Sr": {"Vzz_1e21_V_per_m2": -9.91, "asymmetry": 0.23, "isotope": "87Sr", "quadrupole_coupling_size_MHz": 73.1, "highest_NQR_line_MHz": 12.1}, "Ca": {"Vzz_1e21_V_per_m2": -5.62, "asymmetry": 0.0, "isotope": "43Ca", "quadrupole_coupling_size_MHz": 5.55, "highest_NQR_line_MHz": 1.19}, "As": {"Vzz_1e21_V_per_m2": 3.1, "asymmetry": 0.0, "isotope": "75As", "quadrupole_coupling_size_MHz": 23.3, "highest_NQR_line_MHz": 11.7}, "Cl1": {"Vzz_1e21_V_per_m2": -3.96, "asymmetry": 0.0, "Vzz_axis": "along c", "isotope": "35Cl", "quadrupole_coupling_size_MHz": 7.83, "highest_NQR_line_MHz": 3.91}, "Cl2": {"Vzz_1e21_V_per_m2": -4.42, "asymmetry": 0.8, "Vzz_axis": "at right angles to c", "isotope": "35Cl", "quadrupole_coupling_size_MHz": 8.73, "highest_NQR_line_MHz": 4.81}}}, "structure": {"cell": {"a": 6.006, "c": 5.851}, "sites": [["Sr", "2e", 0, 0.5, 0.5], ["Ca", "1a", 0, 0, 0], ["As", "1b", 0, 0, 0.5], ["Cl", "1d", 0.5, 0.5, 0.5], ["Cl", "2f", 0, 0.5, 0]], "relaxed_in": "r²SCAN+rVV10", "starting_structure": "a calculated one from the Open Quantum Materials Database"}, "ground_state": {"method": "r²SCAN+rVV10", "program": "dft", "energy_above_hull_meV_per_atom": 36, "magnetic_order": "none"}, "notes_on_the_results": {"notes": ["By Löwdin's projections, Cl1's p orbital along the axis of Vzz holds 1.87 electrons, and the two across it 1.80 each on average; Cl2's p orbital along the axis of Vzz holds 1.89 electrons, and the two across it 1.81 each on average. These counts move charge from anions to cations, so they compare only between sites with like neighbours, and to about 0.03 electron. In our tests an imbalance of under 0.2 electron followed the gradient poorly.", "Where the asymmetry is near 1, Vzz's sign and axis say little."]}, "run_times": {"this_property": ["r²SCAN+rVV10 single point with electric field gradients (7 atoms, 180 k-points): 11 s on 4 vCPUs (Intel Xeon).", "r²SCAN+rVV10 single point (7 atoms, 180 k-points): 35 s on 4 vCPUs (Intel Xeon).", "Together these used 3.1 vCPU-minutes."]}}